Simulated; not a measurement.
{"fragment": "Ni", "formula": "Ni", "covered_by": "Ni*, 18 in the cell, or 15.6 a nm²", "face": "NiSi₂(111)", "about": "Part of a network of reactions for the thermal atomic layer deposition of NiSi2 on itself. The slab was cut from the crystal at rev-vdW-DF2's lattice (a = 5.437 Å), and is 10.9 Å thick, with its lowest 50% of atoms held and Si outermost. In rev-vdW-DF2 it had the lowest surface energy of 18 endings of 9 low-index faces that aren't polar, each in its smallest cell, at chemical potentials midway between those of the film's equilibria with its two neighbouring solids. In rev-vdW-DF2's tests of this slab with Cl, CO and an adatom, a finer k-mesh than the energies' moved an energy of adsorption by up to 0.02 eV (2.5%), a wider cell (where the site was the same) by 0.009 eV (1.1%), and more held layers by 0.01 eV (1.2%), where the percentages are of those energies' mean size.", "method": "Plane-wave PAW DFT in our DFT code. rev-vdW-DF2 made the structures and vibrations, from starts that learned potentials proposed, and r²SCAN+rVV10, optB88-vdW and RPBE are single points on those structures. optB88-vdW is close kin to rev-vdW-DF2, so their agreement shows little. RPBE has no dispersion, so it binds large fragments too weakly, to the slab and to each other. A star marks what is adsorbed. Energies are electronic, with no zero-point energy unless they say so. PET-MAD ran with D3 dispersion. The slab is Ni36Si72, with its lowest 54 atoms held, in a cell of 1.15 nm² by 27.5 Å, with a dipole correction. Its k-mesh is 2×2 shifted for structures and 3×3 shifted for energies, which are extrapolated from a Gaussian smearing of 0.2 eV. Each energy had a search for lower electronic states. rev-vdW-DF2's also tested for a magnet, and the other methods have spin only where it found one. But r²SCAN+rVV10, which favours magnets, was tried with spin on this layer in any case. In a bond or a structure the slab's atoms are marked (s) and the layer's (l), and z is from the slab's highest atom under the layer alone. Atoms count as bonded within 1.22 times the sum of their covalent radii plus 0.1 Å, and hollows of different stacking aren't told apart. Wavenumbers are with the slab held still, so by the reduced mass the stretch of a bond to one of its atoms is too low, by up to about half where that atom is much the lighter. The layer is held still too, so the stretch of a heavy atom's bond to one of its light atoms can be several times too low. The layer serves as the surface. Its atoms stay near their places in the lowest arrangement found in which all touch the slab, and none of the slab's moves by over about 1.8 Å. Each energy is taken against that layer alone. Whatever the equation names is added to the whole layer. Whether such a layer would form, or last at a process's temperature, isn't tested here.", "the_layer_alone_in_rev-vdW-DF2": {"copies_by_their_bonds": {"Ni to 3 Ni and 4 Si": 9, "Ni to 1 Ni and 3 Si": 9}, "contacts_of_bonding_length_between_copies": {"Ni–Ni": 27}, "it_rebuilds_the_face": "It moves atoms of the slab by up to about 1.4 Å."}, "known_errors": ["Against 9 binding energies of H, O and small molecules on Ru, Rh and Ir, derived from measurements, the mean absolute error was 0.33 eV (29% of the mean size) in rev-vdW-DF2, 0.49 (43%) in r²SCAN+rVV10, 0.33 (29%) in optB88-vdW and 0.29 (25%) in RPBE. In rev-vdW-DF2, all of them were too strong. RPBE's error is mostly that of NH₃ and two alkanes, which it binds too weakly or not at all. In rev-vdW-DF2, 7 differences between them of over 0.2 eV (0.61 on average) were 25% off, and 100% had the right sign. So rev-vdW-DF2 missed our pass mark (0.2 eV and 25%, with differences under 50% off and 85% right in sign). Trends between faces are barely tested. No measured case had a halogen, a precursor or a large ligand, or was on Mo or a compound.", "That check is of clean faces. Among spectators only two values were checked, water's binding among O on Ru and CO's barrier to burning among O on Rh (with 0.44 of a layer, against the measured 0.5), and the mean absolute error was 0.18 eV (20% of the mean size) in rev-vdW-DF2, 0.33 (37%) in r²SCAN+rVV10, 0.18 (21%) in optB88-vdW and 0.27 (30%) in RPBE. These are too few for a pass.", "A lower arrangement may exist. A fragment that is no step's reactant has seldom had such a start.", "Of 161 random states and tops on covered faces, a search twice as long from another seed found one lower by over 0.1 eV for 29 (18%), by 1.12 eV at most, and only a higher one for 25. It found one for 1 of the 2 that had none.", "In 14 random cases with no spin in the narrower cells, VASP's r²SCAN+rVV10 gave the saddles' heights over their two ends within 0.008 eV of this program's on average (1.0% of their mean size), and 0.04 eV at worst."], "search": "The learned potential PET-MAD relaxed 32 starts. Another learned potential relaxed the lowest again, with more starts. DFT relaxed 2 of the proposed structures.", "reaction": "Ni(solid) → Ni*", "its_energy_eV": {"covered": {"rev-vdW-DF2": 0.65, "r²SCAN+rVV10": 0.75, "optB88-vdW": 0.65, "RPBE": 0.56, "range": "0.19 eV, 29% of their mean size (0.10 eV without RPBE)", "signs": "agree"}, "clean": {"rev-vdW-DF2": -0.28, "r²SCAN+rVV10": -0.28, "optB88-vdW": -0.23, "RPBE": -0.4}}, "rise_from_the_clean_face_eV": {"rev-vdW-DF2": 0.93, "r²SCAN+rVV10": 1.03, "optB88-vdW": 0.88, "RPBE": 0.97, "range": "0.15 eV, 16% of their mean size (0.15 eV without RPBE)", "signs": "agree"}, "in_rev-vdW-DF2": {"bonded": "Ni to 4 Ni and 3 Si", "bonded_on_the_clean_face": "Ni to 3 Ni and 4 Si", "bonds_to_the_slab_Å": {"Ni1–Ni(l)": [2.3, 2.43, 2.43, 2.43], "Ni1–Si(s)": [2.69, 2.69, 2.73]}, "bader_charge_e": 0.01, "work_function_eV": {"the_layer_alone": 4.96, "with_it": 4.85}, "wavenumbers_cm-1": "129 129 209", "structure_Å": "Ni1 0.00 0.00 1.61; Si(s) 0.00 -2.22 0.08; Si(s) -1.93 1.11 0.03; Si(s) 1.92 1.11 0.08; Ni(l) 0.00 0.00 -0.69; Ni(l) 1.90 -1.10 0.57; Ni(l) -0.01 2.20 0.57; Ni(l) -1.91 -1.09 0.57"}, "run_times": ["a search for a fragment's layers with the learned potential PET-MAD (135 atoms): 3,081 s on 16 vCPUs (AMD EPYC).", "anneals by molecular dynamics, and relaxations with a learned potential, and not DFT (126 atoms): 50 s on one shared H100.", "relaxations with a learned potential, and not DFT, 2 runs (126 to 127 atoms): 1 to 5 s each on one shared H100.", "rev-vdW-DF2 relaxation of a slab in our DFT code, 4 runs (126 to 127 atoms): 175 to 248 s each on 16 vCPUs (AMD EPYC, Intel Xeon).", "rev-vdW-DF2 single point on a slab in our DFT code, with a search for lower electronic states, 3 runs (126 to 127 atoms): 46 to 551 s each on 16 vCPUs (AMD EPYC, Intel Xeon).", "a search for a fragment's poses with the learned potential PET-MAD (127 atoms): 159 s on 16 vCPUs (Intel Xeon).", "r²SCAN+rVV10 single point on a slab in our DFT code, with a search for lower electronic states, 2 runs (126 to 127 atoms): 280 to 316 s each on 16 vCPUs (AMD EPYC, Intel Xeon).", "optB88-vdW single point on a slab in our DFT code, with a search for lower electronic states, 2 runs (126 to 127 atoms): 73 to 78 s each on 16 vCPUs (AMD EPYC).", "RPBE single point on a slab in our DFT code, with a search for lower electronic states, 2 runs (126 to 127 atoms): 51 to 69 s each on 16 vCPUs (AMD EPYC).", "r²SCAN+rVV10 single point on a slab in our DFT code, with a search for lower electronic states, 2 runs (126 to 127 atoms): 407 to 423 s each on 32 vCPUs (AMD EPYC).", "rev-vdW-DF2 force constants of an adsorbate by finite differences in our DFT code (127 atoms): 530 s on 16 vCPUs (Intel Xeon)."]}